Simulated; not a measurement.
{"formula": "Li2FeO3", "space_group": "C2", "property": "effective masses", "method": {"name": "r²SCAN+U without spin–orbit coupling or phonons, as the bare bands' conductivity masses, averaged over each edge's carriers at 300 K", "program": "The DFT code and BoltzTraP2 26.3.1"}, "notes": ["A carrier's mass is the harmonic mean over directions.", "The distance to the next band is the least at one k-point, among the states within 0.1 eV of the edge.", "The moments are held in their order, which a real crystal may have lost at 300 K. Another order, even of nearly the same energy, can halve or double a heavy mass.", "Values are capped at 50 mₑ. A heavier mass is only rough, and the interpolation's noise can make it far too light.", "These masses can depend strongly on the U, and with the same U two codes differed by a quarter in one of our tests. Real carriers in such a crystal may hop as small polarons, which are left out.", "The remaining notes are on the crystal's structure and ground state.", "In our tests on oxides, the gap in r²SCAN with a U missed measured ones by 0.5 eV on average, and was about as often too wide as too narrow.", "r²SCAN+U can choose the wrong magnetic order, or give one to a crystal that really has none."], "caution": "Some of these results are doubtful; see the notes after them.", "values": {"electron_mass_mₑ": 9.2, "electron_masses_by_direction_mₑ": {"along b": 7.4, "at 4° from [101]": 8.6, "at 4° from [10−1]": 14}, "electron_density_of_states_mass_mₑ": 12, "effective_density_of_conduction_states_at_300_K_per_cm3": 9.9e+20, "distance_to_the_next_conduction_band_of_its_spin_eV": 0.02, "hole_mass_mₑ": 7.5, "hole_masses_by_direction_mₑ": {"along b": 4.2, "along a": 6.8, "normal to the ab plane": "over 50"}, "hole_density_of_states_mass_mₑ": 14, "effective_density_of_valence_states_at_300_K_per_cm3": 1.3e+21, "distance_to_the_next_valence_band_of_its_spin_eV": 0.0}, "structure": {"cell": {"a": 5.009, "b": 8.672, "c": 5.01, "beta": 109.6}, "sites": [["Li", "2a", 0, 0, 0], ["Li", "2a", 0, 0.3179, 0], ["Li", "2a", 0, 0.6439, 0], ["Li", "2b", 0, 0.4848, 0.5], ["Fe", "2b", 0, 0.1524, 0.5], ["Fe", "2b", 0, 0.8191, 0.5], ["O", "4c", 0.22, 0.9945, 0.7313], ["O", "4c", 0.2322, 0.1579, 0.2771], ["O", "4c", 0.2382, 0.3011, 0.7287]], "relaxed_in": "r²SCAN+U (U = 2.5 eV on Fe)", "starting_structure": "a calculated one from the Materials Project"}, "ground_state": {"method": "r²SCAN+U", "program": "dft", "energy_above_hull_meV_per_atom": 0, "magnetic_order": "antiferromagnetic"}, "notes_on_the_results": {"notes": ["Holes: 4.23 mₑ along b, 6.76 along a and 78 normal to the ab plane, with a harmonic mean of 7.55. Their density-of-states mass, with all bands and valleys, is 14.1 mₑ. At the edge's own wavevector, the next band of its spin lies 0.05 eV lower. Among the states within 0.1 eV of the edge, that vertical distance falls to zero.", "The gap of these bands, 1.11 eV, is well under HSE06's, 2.15, but HSE06 can overstate the gaps of such compounds, so either may be the nearer.", "The magnetic cell is twice as large as the crystal's primitive cell. That folds the bands, so the next band can be the same one, brought from another wavevector."], "on_the_method": {"known_error": "We have no test on magnets or on bands as narrow as its electrons' and holes', whose masses depend strongly on the functional and the U, and whose real carriers often hop as small polarons."}}, "run_times": {"this_property": ["r²SCAN+U single point with band energies, 6 runs (24 atoms, 256 k-points, spin-polarised): from 34 s (bands at 1 k-point) to 2.8 min (bands at 320 k-points) on 16 vCPUs (Intel Xeon), summing to 10 min.", "BoltzTraP2, band interpolation and Boltzmann transport (24 atoms, 10 bands, 547 irreducible k-points): 11 s on 4 vCPUs (AMD EPYC).", "Together these used 2.7 vCPU-hours."]}}